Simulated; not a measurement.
{"formula": "La3CoWO6S3", "space_group": "P6_3/m", "property": "point defect", "of": {"defect": "interstitial H"}, "method": {"name": "HSE06 supercell at one k-point, with the atoms held where r²SCAN left them after a search in PBEsol, and corrected for its size", "program": "VASP 6.6.1, with our DFT code for the band gap and the permittivities, our DFT code for the step to the valence-band top, and pydefect 0.10.1 for the correction", "known_error": "Hydrogen's levels were 0.09 eV from measured ones on average in eight semiconductors. Any check of this hybrid's levels against measurement, here or in the notes, used r²SCAN's step from the supercell's highest filled level to the valence-band top. None was repeated with the hybrid's own step, which is used here. That step is calculated in our DFT code, and is taken to be the same in VASP."}, "notes": ["Charges from +1 to −1 were calculated, in a supercell of 84 atoms whose images lie 10.9 Å apart. There, at one mean-value k-point, away from Γ, VASP relaxed twelve defect structures with PBEsol, and then, with r²SCAN, the best at each charge that the defect held. A relaxation stops, often at its first step in the second functional, once it is predicted to gain under 4 meV more in the first or 8 meV in the second, and that gain is counted. One that runs out of steps may have up to 50 meV left. The size correction (after Kumagai and Oba) uses a static permittivity of 22 to 25 by axis.", "Only its likeliest places were calculated, so a lower one may have been missed. Only the nearest neighbours are listed, so longer bonds may be left out. The host's Co may turn high-spin beside a defect, which wasn't sought, so lower states may have been missed.", "HSE06 may make the gap of a non-magnetic compound of Co far too wide, as it does pyrite's by over 1 eV, so levels may lie nearer one edge or both than is given.", "The remaining notes are on the crystal's structure and ground state.", "The gap in r²SCAN is typically 20 to 30% too narrow, by our tests."], "structure": {"cell": {"a": 9.385, "c": 5.539}, "sites": [["La", "6h", 0.4055, 0.09, 0.25], ["Co", "2b", 0, 0, 0], ["W", "2c", "1/3", "2/3", 0.25], ["O", "12i", 0.1626, 0.5265, 0.0259], ["S", "6h", 0.0441, 0.8318, 0.25]], "relaxed_in": "r²SCAN", "starting_structure": "a calculated one from the Alexandria database"}, "values": {"host_band_gap_eV": 1.98, "stable_charges": [1, 0], "transition_levels": [{"charges": "+1/0", "above_valence_band_eV": 0.95, "below_conduction_band_eV": 1.03}]}, "ground_state": {"method": "r²SCAN", "program": "our DFT code", "energy_above_hull_meV_per_atom": 0, "magnetic_order": "none"}, "notes_on_the_results": {"notes": ["VASP then ran HSE06 on four of the defect's structures and on the perfect cell, with the atoms held. Those are the states that were stable in r²SCAN or might become so, and the hybrid hasn't tested any other charge. The valence-band top is the perfect cell's highest level, moved by HSE06's own step from its k-point to the true top, and the gap of 2.0 eV is HSE06's by our DFT code. These values leave out spin–orbit coupling, which hardly changes the ground state's gap. The step from the perfect cell's highest filled level to the valence-band top is 0.11 eV, by two HSE06 runs in our DFT code on r²SCAN's structures: the perfect supercell at its one k-point, and the crystal's own cell on a k-mesh. Having only one k-point shifts that level, usually downwards through the exact exchange, and counting the step from it cancels that error.", "As the Fermi level rises through the gap, the defect's charge goes from +1 to 0. (+1/0) lies 0.95 eV above the valence-band top and 1.03 eV below the conduction-band bottom. No negative state was found to be stable in the gap (though the crossing (0/−1) lies only 0.01 eV inside the conduction band).", "Counting from the valence-band top, the study from r²SCAN's energies, in the same gap, has (+1/−1) at 1.43 eV.", "At a charge of +1, it has 1 O at 1.01 Å. At a charge of 0, with one unpaired electron and 81% of the atoms' spin on one Co, it has 1 O at 1.00 Å."]}, "run_times": {"this_property": ["Our DFT code, HSE06 single point with band energies (28 atoms, 45 k-points, bands at 3 k-points): 6.4 min on 16 vCPUs (AMD EPYC).", "Our DFT code, r²SCAN single point with band energies (28 atoms, 54 k-points, bands at 4 k-points): 25 s on 4 vCPUs (AMD EPYC).", "Our DFT code, r²SCAN DFPT Γ-point phonons, permittivity and Born charges with their ground state (28 atoms, 96 k-points, further k-points of its own for the field's response): 2.5 min on 16 vCPUs (AMD EPYC).", "pydefect, finite-size charge corrections, 21 runs: 2 to 4 s each on 4 vCPUs, summing to 51 s.", "Our DFT code, HSE06 single point of the perfect supercell for the step to the valence-band top (84 atoms, 1 k-point): 2.3 min on 16 vCPUs (Intel Xeon).", "Our DFT code, HSE06 single point with band edges for the step to the valence-band top (28 atoms, 45 k-points): 31 s on 16 vCPUs (Intel Xeon).", "Its runs, timed or not, include those on the perfect crystal, and the semilocal search for the defect's structures."]}}